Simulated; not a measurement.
{"formula": "MgNiIrSn", "space_group": "I-4m2", "property": "optical response and colour of a metal", "method": {"name": "r²SCAN", "program": "dft", "known_error": "In our tests on 21 metals, its reflectance near 633 nm missed the measured one by 4 percentage points in the median, but by 19 to 28 in copper, TiN and AuAl₂, and in an earlier test by 38 in VN."}, "notes": ["The spectrum is that of independent particles, without local fields or spin–orbit coupling. The free electrons' damping isn't calculated, but taken as 0.1 eV. The transitions between bands are smeared by 0.1 eV, and their lifetimes, which would smooth peaks and dips, are left out.", "A reflectance is a flat surface's at normal incidence, and the colour is that of its mirror reflection in daylight. They and ε are means over polarisations. The film is free-standing and has that mean ε, and the sunlight is AM1.5G. The sphere is far smaller than the wavelength, and a value for a range is a mean over photon energy.", "The lowest plasmon is taken as the first energy at which ε₁ rises through zero with an ε₂ under 2, or under 5 if that zero is sharp. The strongest peak of energy loss can lie far higher. Over 8 eV ε₁ often grazes zero, so the plasmon can be many eV wide, and another zero could have counted. Its energy hasn't been tested against measurement."], "values": {"unscreened_plasma_energy_of_free_electrons_eV": 5.65, "least_unscreened_plasma_energy_over_polarisations_eV": 4.41, "polarisation_of_plasmon_and_onset": "along c", "lowest_plasmon_eV": 16.9, "interband_onset_eV": null, "reflectance_percent": {"450 nm": 47, "550 nm": 51, "633 nm": 55, "650 nm": 55}, "permittivity_at_633_nm": {"ε1": -1.9, "ε2": 16}, "interband_ε2": {"0.5 eV": 32, "0.75 eV": 39, "1 eV": 23, "1.25 eV": 18, "1.5 eV": 16, "2 eV": 15, "3 eV": 11, "5 eV": 9.5}, "plasmonic_quality_−ε1/ε2_at_633_nm": 0.12, "colour_CIELAB": {"L*": 77, "a*": 2, "b*": 4, "C*": 5}, "sunlight_absorbed_by_an_opaque_piece_percent": 41, "daylight_through_a_10_nm_film_percent": 30, "width_of_hyperbolic_range_eV": 0.0, "absorption_of_a_small_sphere_in_water_um2_per_um3": {"400 to 700 nm": 19, "700 to 1350 nm": 5.9}, "mean_interband_ε2_from_800_to_2500_nm": 26}, "structure": {"cell": {"a": 4.143, "c": 7.066}, "sites": [["Mg", "2a", 0, 0, 0], ["Ni", "2c", 0, 0.5, 0.25], ["Ir", "2d", 0, 0.5, 0.75], ["Sn", "2b", 0, 0, 0.5]], "relaxed_in": "r²SCAN", "starting_structure": "a calculated one from the Alexandria database"}, "ground_state": {"method": "r²SCAN", "program": "dft", "energy_above_hull_meV_per_atom": 51, "magnetic_order": "none"}, "notes_on_the_results": {"notes": ["The free electrons' plasma energy is 5.65 eV (4.4 across c and 7.5 along c). The plasmon is given for light polarised along c, where the crystal conducts best. That polarisation's ε₁ first rises through zero at 2.62 eV, but with an ε₂ of 12 that is too damped to count as a plasmon. The lowest zero that is sharp, or has little loss, is the plasmon at 16.90 eV.", "Up to 8 eV, the mean ε₂ of the transitions between bands has local peaks of 39 at 0.7 eV, 9.9 at 4.9 eV and 8.4 at 6.8 eV. For light polarised along c, the ε₂ of the transitions between bands is already over 1 at 0.3 eV, the lowest energy that is looked at, so no onset is given. A clear window, in which it stays under 1 just above the plasmon, is looked for only where the plasmon lies under 5 eV.", "At 633 nm, by axis, ε is 1.2 + 18i across c and −8.1 + 11i along c. Depending on the polarisation, it reflects 51% across c and 63% along c, a contrast of 12 points.", "The absorption of a small sphere of it in water has no strong, clear peak between 0.5 and 5 eV, but rises to 49 μm² per μm³ by 5 eV. The sphere's plasmon needs ε₁ near −3.5 and a small ε₂.", "From 3.19 eV to 4.50 eV, ε₁ is negative for one polarisation and positive for another, and that is the widest of several such stretches. But to count as hyperbolic it has to be larger in size than ε₂ in both, and no such range is 0.05 eV wide. Within that stretch it comes nearest at 3.56 eV, where ε is 1.5 + 7.1i across c and −2.0 + 9.1i along c."]}, "run_times": {"this_property": ["r²SCAN single point with independent-particle optics (4 atoms, 972 k-points, 486-point k-mesh for the optics, 61 bands, k·p interpolation between the k-points): 37 s on 4 vCPUs (AMD EPYC)."]}}